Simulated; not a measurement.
{"material": "amorphous In₉₅Al₅ oxide", "nominal_atomic_percent": {"Al": 2.0, "In": 38.0, "O": 60.0}, "how_its_cells_were_made": "The learned potential PET-MAD-S 1.6 cooled 6 melts of about 100 atoms (starting temperature 3100 to 3600 K) at 69 to 80 K/ps, with its pressure corrected to DFT's, to 45% of their starting temperature, and then to 300 K in a few ps. VASP, in r²SCAN+rVV10 without spin, then relaxed each glass's atoms and volume at 0 K. Springs kept the hot anions from pairing. So fast a quench leaves more disorder than a real glass has, and the composition may really crystallise or unmix.", "cell": "Number 1 of 6. One cell's values scatter about the glass's.", "atoms_in_the_cell": {"Al": 2, "In": 38, "O": 60}, "structure": {"method": "A learned potential's quench, last relaxed in r²SCAN+rVV10 by our DFT code.", "cubic_cell_side_angstrom": 10.997, "positions_angstrom": {"Al": [[3.69, 7.95, 4.92], [1.89, 2.69, 3.89]], "In": [[2.64, 2.29, 0.53], [5.75, 9.58, 7.43], [3.78, 4.97, 5.01], [2.19, 3.05, 7.18], [0.65, 7.84, 4.93], [5.66, 10.07, 4.3], [10.88, 0.11, 10.69], [7.54, 1.81, 5.0], [0.61, 4.58, 1.48], [5.26, 2.17, 7.13], [2.55, 10.76, 5.61], [2.83, 6.86, 2.05], [4.6, 7.98, 10.66], [8.31, 3.1, 2.22], [3.04, 10.93, 9.23], [7.42, 5.29, 4.91], [2.99, 7.46, 8.0], [3.03, 5.02, 9.92], [10.22, 1.03, 6.49], [0.0, 9.32, 7.84], [10.99, 3.45, 9.23], [2.75, 10.28, 2.11], [9.8, 6.85, 2.65], [8.67, 9.21, 4.67], [7.89, 0.28, 8.96], [5.79, 2.67, 10.52], [4.74, 1.75, 3.29], [8.69, 7.0, 7.53], [8.15, 3.58, 7.72], [7.65, 0.03, 1.41], [8.15, 8.3, 10.28], [6.42, 7.69, 2.36], [0.28, 7.19, 10.58], [5.64, 5.4, 7.7], [10.6, 4.16, 5.3], [10.64, 0.67, 3.13], [4.99, 4.54, 1.97], [8.61, 5.12, 10.82]], "O": [[7.72, 6.26, 9.29], [8.67, 3.59, 4.3], [1.22, 9.91, 9.5], [9.17, 0.35, 4.67], [3.56, 3.47, 3.54], [5.62, 5.12, 3.85], [0.89, 1.94, 10.32], [5.47, 1.17, 5.23], [0.62, 10.57, 6.21], [7.93, 6.93, 3.62], [10.85, 5.96, 4.28], [9.54, 4.71, 1.83], [4.65, 2.6, 1.32], [2.35, 9.09, 4.2], [6.23, 3.56, 8.68], [8.95, 3.37, 9.61], [8.99, 10.17, 10.93], [7.03, 9.78, 5.79], [10.98, 2.85, 7.17], [4.03, 6.74, 6.32], [4.14, 9.1, 8.85], [7.02, 1.05, 10.71], [5.76, 0.53, 8.28], [3.13, 8.58, 1.02], [7.48, 9.19, 8.51], [1.44, 8.04, 6.85], [9.35, 1.37, 1.65], [10.05, 7.88, 9.07], [4.92, 6.51, 1.32], [9.96, 0.15, 8.51], [0.78, 10.79, 1.67], [9.17, 7.11, 0.64], [0.21, 2.16, 4.49], [2.63, 1.04, 3.98], [4.12, 3.94, 6.87], [10.9, 5.08, 10.54], [2.76, 6.57, 4.08], [9.23, 5.07, 6.69], [6.69, 3.6, 6.11], [1.8, 3.92, 5.28], [0.75, 6.74, 1.63], [5.04, 8.13, 3.81], [6.93, 4.11, 0.85], [7.38, 9.63, 2.93], [4.56, 6.32, 9.2], [2.21, 7.01, 9.89], [4.18, 9.47, 5.98], [1.31, 2.78, 2.17], [8.22, 1.58, 7.05], [6.87, 6.56, 6.54], [10.34, 8.75, 3.52], [3.75, 3.04, 9.84], [9.74, 8.3, 6.28], [4.7, 10.79, 2.63], [6.42, 8.64, 0.44], [6.9, 1.7, 2.94], [3.28, 0.36, 0.2], [3.05, 1.11, 7.37], [2.76, 4.86, 1.02], [1.65, 4.54, 8.46]]}}, "density": {"method": "The volume that VASP's r²SCAN+rVV10 gave after the learned potential's quench.", "known_error": "It was 4% from the measured density (root mean square) in 45 oxide glasses and dense films.", "g_per_cm3": 6.71}, "thermal_conductivity": {"method": "Calculated by the harmonic theory of Allen and Feldman, in r²SCAN+rVV10 without spin, by our plane-wave PAW DFT code. That relaxed the cell's atoms again at its volume, to 0.003 eV/Å, and found its force constants by perturbation theory, at 500 eV and Γ. They were interpolated to 4×4×4 wavevectors, with the long-ranged forces of the Born charges. A mode's diffusivity sums its couplings to the others by the heat flux, and we gave that sum's delta function a Gaussian's standard deviation of 1 meV, which is four spacings of the lower half of the modes. The modes have Bose–Einstein statistics, and the structure is frozen at every temperature. Anharmonicity, the long free paths of sound waves, any electrons' heat and a film's interfaces are left out.", "known_error": "It usually reads low, and it failed its check on films. For about 55 bulk oxide glasses at room temperature, it gave a median 0.8 of the measured value, and 0.65 to 1.1 for eight in ten. About a quarter of those were measured as diffusivities, which we multiplied by our own heat capacities. For 19 oxide and nitride films the median was 0.8 too, but that range was 0.5 to 1.6, and it predicted the changes between one laboratory's films no better than assuming none. In–Zn and In–Ga–Zn oxides read 0.45 to 0.75, and no oxide of Hf or Zr could be checked. Other temperatures are nearly unchecked, and the cold values can be much lower still, as Si₃N₄'s was at 100 K.", "cautions": ["Some of these results are doubtful; see the notes after them."], "at_300_k_w_per_m_k": 0.754, "along_x_y_and_z_at_300_k_w_per_m_k": [0.78, 0.713, 0.768], "by_temperature_w_per_m_k": {"100 K": 0.427, "150 K": 0.557, "200 K": 0.648, "250 K": 0.711, "300 K": 0.754, "400 K": 0.805, "500 K": 0.833, "600 K": 0.849}, "notes_on_the_results": {"cautions": ["In this cell, some interpolated modes away from Γ are imaginary, and are left out."]}}, "dielectric_response": {"method": "Perturbation theory in r²SCAN+rVV10 by our DFT code, on a shifted 2×2×2 mesh, with the ions' part from the harmonic modes at Γ. One soft mode can dominate that part in a cell.", "known_error": "These weren't themselves checked against measurements. In 356 oxide cells both constants were a median 2% above those of a method in VASP, whose static constant erred by about 25% against measured oxides. That one was 1.6 to 1.8 times too high for five of nine films with much La or Zr, and only 0.4 to 0.6 of the four highest measured constants, those of Nb₂O₅, SrTa₂O₆, LaLuO₃ and a bismuth borate.", "electronic_dielectric_constant": 4.49, "static_dielectric_constant": 17.4, "mean_born_charges_e": {"Al": 2.85, "In": 3.24, "O": -2.14}}, "run_times": ["r²SCAN+rVV10 relaxation, perturbation theory with a field and Allen–Feldman sums in our DFT code (100 atoms): 636 s on 16 vCPUs (AMD EPYC)."]}